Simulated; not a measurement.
{"formula": "KV2O4(IO3)3", "space_group": "Ima2", "property": "relaxed structure and ground state", "method": {"name": "optB86b-vdW", "program": "VASP 6.6.1", "in_general": "The crystal is relaxed with density functional theory in VASP, a plane-wave PAW code, using optB86b-vdW, a nonlocal van der Waals functional, with spin. DFT starts from a learned potential's guess (PET-MAD or PET-OMat) where that lies near the starting structure, and from the starting structure too where the guess goes far. A few collinear magnetic orders are tried wherever a moment survives, and the relaxation keeps the starting symmetry unless such an order lowers it. All this is at 0 K, for perfectly ordered crystals, without zero-point energy, spin–orbit coupling or a Hubbard U. VASP gives the energies, forces and stresses, and our own optimiser moves the atoms and the cell, with the stress corrected for the finite cutoff."}, "values": {"volume_Å3_per_atom": 14.66, "density_g_per_cm3": 4.35, "formation_energy_eV_per_atom": -1.316, "band_gap_eV": 1.48, "least_direct_gap_eV": 1.48, "magnetic_order": "none"}, "structure": {"cell": {"a": 13.836, "b": 10.202, "c": 7.895}, "sites": [["K", "4b", 0.25, 0.1098, -0.0174], ["V", "8c", 0.1285, 0.0192, 0.4544], ["I", "4b", 0.25, 0.7249, 0.2155], ["I", "8c", 0.0087, 0.2504, 0.2167], ["O", "4a", 0, 0, 0.5073], ["O", "4b", 0.25, 0.5185, 0.8759], ["O", "4b", 0.25, 0.6547, 0.4274], ["O", "8c", 0.0363, 0.1538, 0.9034], ["O", "8c", 0.0994, 0.1114, 0.249], ["O", "8c", 0.0986, 0.6567, 0.7917], ["O", "8c", 0.1488, 0.6167, 0.1333], ["O", "8c", 0.1528, 0.1449, 0.5761]], "relaxed_in": "optB86b-vdW", "starting_structure": "a measured one from the Crystallography Open Database", "before_relaxation": {"space_group": "Ima2", "cell": {"a": 14.136, "b": 10.201, "c": 8.064}, "sites": [["K", "4b", 0.25, 0.1102, 0], ["V", "8c", 0.1285, 0.0163, 0.4576], ["I", "4b", 0.25, 0.7178, 0.2138], ["I", "8c", 0.0088, 0.2446, 0.2306], ["O", "4a", 0, 0, 0.5167], ["O", "4b", 0.25, 0.5158, 0.8722], ["O", "4b", 0.25, 0.6489, 0.4195], ["O", "8c", 0.0384, 0.1574, 0.9034], ["O", "8c", 0.0968, 0.111, 0.2551], ["O", "8c", 0.0973, 0.6564, 0.8021], ["O", "8c", 0.1522, 0.6196, 0.1287], ["O", "8c", 0.1542, 0.1411, 0.5747]]}}, "measured": ["Measured at an unlisted temperature: a = 14.136 Å, b = 10.201 Å and c = 8.064 Å (Sun et al., Journal of the American Chemical Society, 2011; COD 4105915). The relaxed volume is 4.2% smaller. In the measured cell, the relaxed fractional coordinates put every atom within 0.12 Å of its measured place. One I atom's 3 nearest O in the measured crystal lie at a mean of 1.83 Å, and in the relaxed one the same atoms lie at a mean of 1.87 Å. Either the calculation or the measurement may be at fault, since published coordinates are often much less sure than the cell."], "notes_on_the_results": {"notes": ["Relaxed KV₂O₄(IO₃)₃: space group Ima2, 38 atoms in the primitive cell, 14.66 Å³ per atom, 4.35 g/cm³", "Neighbours: K has 10 O at 2.73 to 3.50 Å [2 more O at 3.86 Å]. V has 6 O (5 at 1.64 to 2.00 and 1 at 2.25 Å) [VO₆ octahedron, uneven bonds, angles 79 to 100°]. I1 has 5 O (1 at 1.82, 2 at 1.90 and 2 at 2.49 Å) [IO₃ trigonal pyramid]. I2 has 3 O (1 at 1.81, 1 at 1.86 and 1 at 1.91 Å) [IO₃ trigonal pyramid]. O1 and O2 have 2 V at 1.83 to 1.84 Å (133 to 154° apart). O3 and O4 have 1 I at 1.81 to 1.82 Å and 1 K at 2.73 to 3.06 Å. O5 has 1 I at 1.91 Å, 1 V at 1.92 Å (I–O–V 128°) and 1 K at 2.96 Å. O6 has 2 I at 1.86 and 2.49 Å and 1 V at 2.25 Å. O7 has 1 I at 1.90 Å and 1 V at 2.00 Å (I–O–V 139°). O8 has 1 V at 1.64 Å and 2 K at 2.94 and 3.50 Å. The shortest V–V distance is 3.36 Å.", "Formation energy: −1.316 eV per atom, from bcc K (space group Im-3m), bcc V (space group Im-3m), solid I₂ (space group Cmce) and O₂ molecules.", "Magnetism: no moments survive from a start with parallel spins.", "Band gap (optB86b-vdW): 1.48 eV, direct, at the zone-boundary point k = (1, 0, 0). Here k is in the reciprocal axes of the conventional cell."]}, "run_times": {"this_calculation": ["The learned potential PET-OMat, first guess at the structure, which DFT may not use (38 atoms): 9 s on 4 vCPUs (Intel Xeon).", "VASP, optB86b-vdW single point, 2 runs (38 atoms): 7.1 min (45 k-points) and 8.2 min (16 k-points, spin-polarised, light settings) on 32 vCPUs (Intel Xeon).", "The learned potential PET-OMat, finite-difference Hessian to precondition DFT's relaxation (38 atoms): 12 s on 4 vCPUs (Intel Xeon).", "VASP, optB86b-vdW relaxation (38 atoms, 16 k-points, 6 steps): 24 min on 32 vCPUs (Intel Xeon).", "VASP, optB86b-vdW single point with band energies (38 atoms, 3×3×3 k-mesh, bands at 41 k-points): 12 min on 32 vCPUs (Intel Xeon).", "Together these used 27 vCPU-hours."]}}